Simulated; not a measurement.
{"formula": "NaV2Br6", "space_group": "C2/m", "property": "relaxed structure and formation energy", "method": {"name": "r²SCAN+U+rVV10 (U = 1 eV on V)", "program": "dft", "known_error": "On oxides and halides with a U in our tests, it missed measured formation enthalpies by 0.03 eV per atom and volumes by 2% on average. Its competing phases and elements may have used any of our builds. Put on one zero, their energies agreed within 0.13 meV per atom in nine of ten, but about one magnetic run in fifty ended in another state."}, "notes": ["A learned potential took the relaxation's first steps, and DFT finished it. No distortion of lower symmetry was looked for, except any that an order of spins or orbitals brings, so the crystal may be unstable against one.", "The hull is built from a list of measured and predicted phases of these elements, in the same method. Most of those were relaxed by a learned potential and then loosely by DFT, which in a few left the potential's cell as it was.", "The energies of the metals with a U, and of O₂, F₂ and Cl₂, each have a shift that is fitted to measured formation enthalpies.", "The states at the Fermi level are averaged over about 0.1 eV.", "A label such as Br1 counts that element's sites, in the structure's order.", "The formation energy is relative to bcc Na, V's fitted energy and solid Br₂.", "r²SCAN+U+rVV10 can choose the wrong magnetic order, or give one to a crystal that really has none.", "With a U, an order of the d orbitals can distort a crystal far more than it really does."], "caution": "Some of these results are doubtful; see the notes after them.", "structure": {"cell": {"a": 6.588, "b": 11.518, "c": 6.359, "beta": 90.18}, "sites": [["Na", "2a", 0, 0, 0], ["V", "4h", 0, 0.3343, 0.5], ["Br", "4i", 0.3624, 0, 0.2667], ["Br", "8j", 0.179, 0.179, 0.7314]], "relaxed_in": "r²SCAN+U+rVV10 (U = 1 eV on V)", "before_relaxation": {"source": "a calculated one from the Alexandria database", "space_group": "P-31m", "cell": {"a": 6.673, "c": 6.63}, "sites": [["Na", "1a", 0, 0, 0], ["V", "2d", "1/3", "2/3", 0.5], ["Br", "6k", 0.3627, 0, 0.2781]]}}, "values": {"formation_energy_eV_per_atom": -1.246, "energy_above_hull_meV_per_atom": 23, "band_gap_eV": 0.0, "states_at_fermi_level_per_eV_per_atom": 0.4, "unenhanced_sommerfeld_coefficient_mJ_per_K2_per_mol_of_atoms": 0.95, "density_g_per_cm3": 4.16, "volume_Å3_per_atom": 26.8, "magnetic_order": "ferromagnetic", "kind_of_order_is_decided_in_this_method": false, "net_moment_μB_per_formula_unit": 5.0, "dimensions_of_bonding": 3, "is_polar": false, "nearest_neighbours_Å": {"V–Br": 2.58, "Na–Br": 2.92}, "neighbours": {"Na": "6 Br (2 at 2.92 and 4 at 2.93 Å) [NaBr₆ octahedron]", "V": "6 Br (4 at 2.58 and 2 at 2.60 Å) [VBr₆ octahedron, angles 85 to 95°]", "Br1": "2 V at 2.58 Å (95° apart) and 1 Na at 2.92 Å", "Br2": "2 V at 2.58 and 2.60 Å (95° apart) and 1 Na at 2.93 Å"}, "shortest_distances_of_other_pairs_Å": {"V–V": 3.82}, "lowest_mixture_of_other_formulas": [{"formula": "VBr3", "space_group": "P-1", "share_of_atoms": 0.444, "formation_energy_eV_per_atom": -1.048, "structure_is_by_analogy": true}, {"formula": "VBr2", "space_group": "P-3m1", "share_of_atoms": 0.333, "formation_energy_eV_per_atom": -1.209, "structure_is_from": "the Materials Project"}, {"formula": "NaBr", "space_group": "Fm-3m", "share_of_atoms": 0.222, "formation_energy_eV_per_atom": -1.8, "structure_is_from": "the Materials Project"}], "energy_above_that_mixture_meV_per_atom": 23}, "notes_on_the_results": {"notes": ["The crystal's structure is within 0.1 Å of space group P-31m.", "The crystal's relaxation began in space group P-31m with 9 atoms in the primitive cell, and didn't keep that symmetry.", "Through its 6 Br, Na shares corners with 12 V. Through its 6 Br, V shares edges with 3 V, and corners with 6 Na.", "Another structure of this formula, one built by analogy with a form of NaSc₂I₆, in space group P31c, lies 1 meV per atom above the crystal, which counts as a tie, and its volume is about 3% larger.", "The magnetic order is undecided, since the lowest states are too close to rank with confidence.", "Occupations of the d shells' natural orbitals, out of 1 for each spin, with U = 1 eV on V: V, majority 0.99 × 2, 0.59, 0.24, 0.23 and minority 0.18, 0.17, 0.05, 0.04 × 2.", "The electrons with a U may settle in several states, and this is the lowest that a search found in this cell. The orbitals with a U have less symmetry than the starting structure, and the atoms were free to follow.", "The crystal comes out as a metal with its U, which suits insulators: a U favours moments, and an order of charges or orbitals that would open a gap can be missed."]}, "run_times": {"relaxation_and_ground_state": ["The learned potential PET-OMat, first guess at the structure, which DFT may not use (9 atoms): 10 s on 4 vCPUs (Intel Xeon).", "r²SCAN+U+rVV10 single point (9 atoms, 4×4×4 k-mesh, spin-polarised): 34 s on 4 vCPUs (Intel Xeon).", "r²SCAN+U+rVV10 search for the lowest filling of the orbitals, 3 runs (9 atoms, 12 k-points, spin-polarised, light settings): 17 to 89 s each on 4 vCPUs (Intel Xeon), summing to 3.1 min.", "r²SCAN+U+rVV10 single point, 8 runs (9 atoms): from 8 s (3×3×3 k-mesh, spin-polarised, light settings) to 50 s (4×4×4 k-mesh, spin-polarised) on 4 vCPUs (Intel Xeon), summing to 2.3 min.", "r²SCAN+U+rVV10 single point, 16 runs (spin-polarised, light settings): from 7 s (9 atoms, 96 k-points) to 23 s (18 atoms, 48 k-points) on 16 vCPUs (Intel Xeon), summing to 3.2 min.", "r²SCAN+U+rVV10 relaxation, 6 runs (spin-polarised): from 13 s (9 atoms, 180 k-points, 4 steps) to 78 s (9 atoms, 180 k-points, 16 steps) on 16 vCPUs, summing to 4.0 min.", "r²SCAN+U+rVV10 single point with band energies, 3 runs (9 atoms, 432 k-points, spin-polarised): from 12 s (bands at 17 k-points) to 23 s (bands at 68 k-points) on 16 vCPUs, summing to 55 s.", "Together these used 2.6 vCPU-hours."]}}